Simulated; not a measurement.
{"formula": "CrMoF6", "space_group": "R-3", "property": "band gap", "method": {"name": "HSE06, without phonons or spin–orbit coupling", "program": "dft", "known_error": "In our tests on 44 magnetic insulators of 3d metals, HSE06 missed the measured gap, mostly an edge of absorption, by 0.7 eV on average, and was usually too wide."}, "notes": ["The least direct gap is taken within one spin.", "HSE06's band edges were sought on its k-mesh, at points where the ground state's bands lie at or near their edges, and where its own levels pointed to a narrower gap. So a place that symmetry doesn't fix is usually taken from those bands, and is only rough.", "Excitations within a partly filled d shell can absorb light far below this gap.", "An atomic sphere holds only a third to three quarters of a 4d or 5d ion's spin.", "Coordinates of k are in the reciprocal axes of the conventional cell.", "The remaining notes are on the crystal's structure and ground state.", "The gap in r²SCAN+U may be too narrow, but a U on Mo or W can also open a gap in a crystal that is really a metal.", "r²SCAN+U can choose the wrong magnetic order, or give one to a crystal that really has none."], "structure": {"cell": {"a": 5.067, "c": 13.883}, "sites": [["Cr", "3a", 0, 0, 0], ["Mo", "3b", 0, 0, 0.5], ["F", "18f", 0.0156, 0.3725, 0.7467]], "relaxed_in": "r²SCAN+U (U = 1 eV on Cr and 2.7 eV on Mo)", "starting_structure": "a calculated one from the Materials Project"}, "values": {"band_gap_eV": 3.2, "gap_type": "between opposite spins", "valence_top_at": "zone-boundary point k = (0, 0, 1.5)", "conduction_bottom_at": "zone-boundary point k = (0, 0.5, 1)", "least_direct_gap_eV": 4.08, "least_direct_gap_at": "near k = (0, 0.4, 0.8)", "sizes_of_the_largest_moments_within_atomic_spheres_μB": {"Cr": 2.4, "Mo": 1.76}}, "ground_state": {"method": "r²SCAN+U", "program": "dft", "energy_above_hull_meV_per_atom": 0, "band_gap_eV": 3.07, "magnetic_order": "ferrimagnetic"}, "notes_on_the_results": {"notes": ["The valence top is in the spin of the negative moments, and the conduction bottom in the other.", "The remaining notes are on the crystal's structure and ground state.", "The crystal's relaxation began in space group P-1 with 8 atoms in the primitive cell, and ended within 0.03 Å of the higher symmetry of space group R-3."]}, "run_times": {"this_property": ["HSE06 single point with band energies (8 atoms, 60 k-points, bands at 4 k-points, spin-polarised): 16 s on 16 vCPUs (AMD EPYC).", "PBEsol+U single point (8 atoms, 3×3×3 k-mesh, spin-polarised): 7 s on 4 vCPUs (AMD EPYC).", "HSE06 single point (8 atoms, 60 k-points, spin-polarised): 67 s on 16 vCPUs (AMD EPYC).", "Together these used 23 vCPU-minutes."]}}